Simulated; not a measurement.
{"formula": "PbZrO3", "space_group": "Cm", "property": "surface energy and band edges", "of": {"face": "(0 1 0)", "terminations": ["Pb2O2, with O at 1.81 Å beneath it as cut", "O, with O at 0.12 Å and 2 Zr at 0.26 Å beneath it as cut"]}, "method": {"name": "r²SCAN on a slab, with HSE06 for the band edges that are marked so", "program": "dft", "known_error": "In our tests on ten faces, ionisation energies were on average 0.4 eV off in HSE06 and 0.8 in r²SCAN, and up to 1.1 and 1.7 too low (MgO), and seven faces' affinities 0.3 and 0.4 eV off on average, and up to 0.9 and 1.2; the surface energy is untested."}, "notes": ["The slab's two sides differ, so its energy and stress are their means, and any pair of numbers is in the order of the terminations.", "The slab is bare and stoichiometric. A learned potential (PET-OMat) chose its cut and starting positions, from which r²SCAN relaxed it, with its middle held. A reconstruction may have been missed.", "The remaining notes are on the crystal's structure and ground state.", "The gap in r²SCAN is typically 20 to 30% too narrow, by our tests.", "With spin–orbit coupling a gap in r²SCAN is usually too narrow, so it needn't be nearer the real one than the gap without."], "caution": "Some of these results are doubtful; see the notes after them.", "structure": {"cell": {"a": 8.392, "b": 8.266, "c": 4.203, "beta": 90.61}, "sites": [["Pb", "2a", 0, 0, 0], ["Pb", "2a", 0.4842, 0, 0.9489], ["Zr", "4b", 0.2134, 0.2504, 0.521], ["O", "2a", 0.1611, 0, 0.5524], ["O", "2a", 0.713, 0, 0.5792], ["O", "4b", 0.1873, 0.233, 0.0392], ["O", "4b", 0.4516, 0.2192, 0.5635]], "relaxed_in": "r²SCAN", "starting_structure": "a calculated one from the Alexandria database", "slab": {"atoms": 100, "thickness_A": 20.7, "surface_cell": {"a": 8.39, "b": 8.41, "gamma": 90.6}}}, "values": {"mean_surface_energy_J_per_m2": 0.78, "ionisation_energy_eV": [5.39, 5.65], "electron_affinity_eV": [2.31, 2.56], "ionisation_energy_hse06_eV": [5.76, 6.03], "electron_affinity_hse06_eV": [2.1, 2.38], "mean_tensile_surface_stress_averaged_over_directions_N_per_m": 2.0, "outer_atoms_move_out_from_slab_middle_A": [{"Pb": -0.08, "O": -0.07}, {"O": 0.14}]}, "ground_state": {"method": "r²SCAN", "program": "dft", "energy_above_hull_meV_per_atom": 38, "magnetic_order": "none"}, "notes_on_the_results": {"notes": ["Relaxing forms new Pb–O bonds of 2.32 Å in place of severed ones, and doubles the face's cell.", "The surface energy isn't converged with thickness: a thinner slab gives 0.85 J/m².", "The cut breaks 5.7 Pb–O (2.44 to 2.49 Å) and 5.7 Zr–O (2.08 to 2.12 Å) bonds per nm², besides 5.7 Pb–O (2.81 to 2.98 Å) contacts, for the two new faces together.", "The values leave out spin–orbit coupling, which takes the crystal's gap from 3.08 to 2.82 eV, and can move both band edges."]}, "run_times": {"this_property": ["The learned potential PET-OMat, first guess at the structure, which DFT may not use (10 atoms): 11 s on 4 vCPUs (AMD EPYC).", "The learned potential PET-OMat, screening and relaxations of candidate slabs, 5 runs (at most 128 atoms): from 95 s (1 face) to 9.0 min (12 faces) on 16 vCPUs, summing to 17 min.", "r²SCAN single point, 15 runs: from 23 s (60 atoms, 4 k-points, cell with vacuum) to 8.1 min (60 atoms, 80 k-points, cell with vacuum) on 16 vCPUs, summing to 28 min.", "r²SCAN single point, 5 runs: from 21 s (20 atoms, 54 k-points) to 41 s (10 atoms, 100 k-points) on 4 vCPUs (Intel Xeon), summing to 2.4 min.", "r²SCAN relaxation in a fixed cell, 2 runs (4 k-points, cell with vacuum): 43 s (100 atoms, 8 steps) and 51 s (60 atoms, 7 steps) on 16 vCPUs.", "r²SCAN single point with band energies (100 atoms, 9 k-points, bands at 20 k-points, cell with vacuum): 2.5 min on 16 vCPUs (Intel Xeon).", "r²SCAN single point with band energies, 2 runs (10 atoms, bands at 1 k-point): 9 s (45 k-points) and 10 s (54 k-points) on 4 vCPUs (Intel Xeon).", "HSE06 single point with band energies (10 atoms, 45 k-points, bands at 5 k-points): 16 s on 16 vCPUs (Intel Xeon).", "HSE06 single point (60 atoms, 4 k-points, cell with vacuum): 1.8 min on 16 vCPUs (Intel Xeon).", "Together these used 14 vCPU-hours.", "These runs were for 6 cuts of its faces together."]}}